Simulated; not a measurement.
{"formula": "Sr2LaNbO6", "space_group": "P2_1/c", "property": "Seebeck coefficient against doping and temperature", "of": {"carriers": "holes"}, "method": {"name": "Boltzmann equation at a constant relaxation time, on HSE06's bands with spin–orbit coupling, as our own script fitted them to its levels and r²SCAN's", "program": "The DFT code and BoltzTraP2 26.3.1", "known_error": "In our only tests with gaps over 1 eV in r²SCAN, on three oxides and TiCoSb, whose gaps reach 2.2 eV, it fell short of all 14 measured coefficients, typically by a third. Our checks add no k-points between the lines that a note describes, so a value can occasionally be off by several times what they show, above all where many bands cross near an edge, as in a supercell."}, "notes": ["Each mass is that of one parabolic band with as many holes and the same conductivity or Seebeck coefficient.", "The values without an axis are for grains of all orientations side by side. In so low a symmetry the axes are the conductivity's principal ones, which are found anew at each doping and temperature.", "While one sign of carrier conducts, the coefficient depends on how the relaxation time changes with energy, and not on its length. The second set of values has scattering in proportion to the density of states, which in doped crystals missed measurements by more, nearly always falling short, and sometimes had the wrong sign.", "Doping only moves the Fermi level in the static crystal's bands, which is crude at 10²¹ per cm³. Phonon drag and polarons are left out, and whether the crystal can be so doped or so heated isn't calculated.", "The remaining notes are on the crystal's structure and ground state.", "In a wide-gap oxide of Ti, V, Nb, Ta, Mo or W, the gap in r²SCAN is typically 0 to 15% below the measured edge of absorption, by our tests."], "caution": "Some of these results are doubtful; see the notes after them.", "values": {"net_doping_per_cm3": [1e+18, 1e+19, 1e+20, 1e+21], "seebeck_coefficient_microvolt_per_K": {"300 K": [779, 581, 383, 186], "600 K": [826, 628, 429, 229], "900 K": [856, 658, 459, 260]}, "seebeck_coefficient_with_scattering_by_density_of_states_microvolt_per_K": {"300 K": [764, 565, 368, 178], "600 K": [822, 624, 425, 227], "900 K": [848, 650, 452, 252]}, "seebeck_coefficient_by_axis_microvolt_per_K": {"best conducting": {"300 K": [778, 580, 381, 184], "600 K": [819, 621, 422, 222], "900 K": [844, 645, 446, 246]}, "second": {"300 K": [783, 584, 386, 191], "600 K": [834, 636, 437, 238], "900 K": [867, 669, 470, 272]}, "third": {"300 K": [779, 581, 382, 186], "600 K": [833, 635, 436, 238], "900 K": [871, 672, 474, 276]}}, "conductivity_over_relaxation_time_1e18_per_ohm_m_s": {"300 K": [0.0049, 0.049, 0.49, 4.7], "600 K": [0.0039, 0.039, 0.39, 3.8], "900 K": [0.0032, 0.032, 0.32, 3.1]}, "conductivity_over_relaxation_time_by_axis_1e18_per_ohm_m_s": {"best conducting": {"300 K": [0.0079, 0.079, 0.79, 7.6], "600 K": [0.0062, 0.062, 0.61, 5.9], "900 K": [0.0048, 0.048, 0.48, 4.6]}, "second": {"300 K": [0.0038, 0.038, 0.38, 3.6], "600 K": [0.0032, 0.032, 0.32, 3.1], "900 K": [0.0027, 0.027, 0.27, 2.7]}, "third": {"300 K": [0.0029, 0.029, 0.29, 2.8], "600 K": [0.0024, 0.024, 0.24, 2.3], "900 K": [0.0021, 0.021, 0.21, 2.0]}}, "fermi_level_below_the_valence_band_top_eV": {"300 K": [-0.18, -0.12, -0.06, 0.01], "600 K": [-0.4, -0.28, -0.16, -0.04], "900 K": [-0.64, -0.46, -0.28, -0.1]}, "conductivity_mass_in_electron_masses": {"300 K": [5.8, 5.8, 5.8, 6.1], "600 K": [7.2, 7.2, 7.2, 7.5], "900 K": [8.8, 8.8, 8.8, 9.1]}, "seebeck_mass_in_electron_masses": {"300 K": [9.2, 9.2, 9.1, 8.5], "600 K": [6.6, 6.6, 6.5, 6.2], "900 K": [5.5, 5.5, 5.5, 5.3]}, "highest_power_factor_over_relaxation_time_1e10_W_per_m_K2_s": {"300 K": 16, "600 K": 20, "900 K": 21}, "doping_at_that_power_factor_per_cm3": {"300 K": 1e+21, "600 K": 1e+21, "900 K": 1e+21}, "seebeck_coefficient_at_that_power_factor_microvolt_per_K": {"300 K": 186, "600 K": 229, "900 K": 260}, "gap_of_these_bands_eV": 4.73}, "structure": {"cell": {"a": 5.887, "b": 6.072, "c": 10.249, "beta": 124.71}, "sites": [["Sr", "4e", 0.2609, 0.0475, 0.7475], ["La", "2a", 0, 0, 0], ["Nb", "2d", 0.5, 0, 0.5], ["O", "4e", 0.1738, 0.042, 0.2749], ["O", "4e", 0.2743, 0.6825, 0.0484], ["O", "4e", 0.3832, 0.2281, 0.0606]], "relaxed_in": "r²SCAN", "starting_structure": "a calculated one from the Alexandria database"}, "ground_state": {"method": "r²SCAN", "program": "dft", "energy_above_hull_meV_per_atom": 16, "magnetic_order": "none"}, "notes_on_the_results": {"notes": ["The holes are so heavy that they may hop rather than move in bands, which the calculation assumes.", "The bands are r²SCAN's, corrected by a fit to HSE06's own levels at 38 k-points. Near the edges the fit misses a point that is left out of it by about 2 meV, on average.", "The bands have a gap of 4.73 eV. HSE06 places f bands only roughly, so these results would be unreliable if the narrow f bands of La lay near a band edge, which this calculation doesn't tell.", "Within 0.3 eV of their top, the valence bands have maxima at the zone-boundary point k = (0.5, 0, 0) (one valley), at the zone-boundary point k = (0, 0.5, 0.5) (one valley, 0.01 eV lower), at the zone-boundary point k = (0, 0.5, 0.5) (one valley, 0.04 eV lower), at the zone-boundary point k = (0.5, 0.5, −0.5) (one valley, shared by 2 bands, 0.25 eV lower) and further off at other points. Here k is in the reciprocal axes of the conventional cell. Valleys with a barrier of under 15 meV between them count as one. Where two bands cross, the interpolation can make the crossing look like a valley.", "The sums count the calculated bands' states within 1.2 eV of the band edges, with BoltzTraP2's limit on the Fermi function's argument (fd._FD_XMAX) set to 60. For the second set, our script finds the mean squared velocity at each energy in bins of 0.005 meV, on up to eight randomly shifted k-meshes.", "BoltzTraP2 interpolated the bands from 1,104 k-points that symmetry leaves distinct, and misses further points near the edges by about 1 meV. The crystal's lattice planes lie up to 8.4 Å apart, so each k-point near a band edge was put on a line of 16 across the zone, at right angles to those planes. As a check, the sums were repeated with lines of half as many, and with a Fourier series that is smoother from one line to the next, each time with other random shifts. That changes the given tables of Seebeck coefficients and conductivities by 2% or less, with a coefficient's size taken as at least 86 μV/K and at most 500.", "The highest power factor is sought among the dopings of 10¹⁷ to 10²¹ per cm³ that give the coefficient the carriers' own sign, and leave the Fermi level within 0.5 eV of the gap. At 300, 600 and 900 K it is still rising at one of those limits.", "The remaining notes are on the crystal's structure and ground state.", "Learned potentials relaxed some other structures of this formula and put them higher, and DFT didn't calculate them, so one may still be lower."]}, "run_times": {"this_property": ["r²SCAN+SOC single point with band energies, 5 runs (20 atoms, 36 k-points): from 11 s (bands at 8 k-points) to 96 s (bands at 45 k-points) on 16 vCPUs, summing to 4.0 min.", "Gaussian-process model of a hybrid's correction to the bands, 3 runs: 2 s each on 4 vCPUs (Intel Xeon), summing to 6 s.", "HSE06+SOC single point with band energies, 3 runs (20 atoms, 18 k-points, light settings): from 54 s (bands at 12 k-points) to 2.1 min (bands at 9 k-points) on 32 vCPUs, summing to 4.1 min.", "r²SCAN+SOC single point with band energies, 10 runs (20 atoms, 36 k-points): from 84 s (bands at 92 k-points) to 4.5 min (bands at 91 k-points) on 16 vCPUs (Intel Xeon), summing to 26 min.", "BoltzTraP2, band interpolation and Boltzmann transport, 3 runs (20 atoms, 24 bands): from 32 s (560 irreducible k-points) to 39 s (1,104 irreducible k-points) on 4 vCPUs (AMD EPYC), summing to 1.8 min.", "BoltzTraP2, band interpolation and search for valleys (20 atoms, 24 bands, 193 irreducible k-points): 3 s on 4 vCPUs (AMD EPYC).", "Together these used 10 vCPU-hours."]}}